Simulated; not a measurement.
{"formula": "Cr2N", "space_group": "P2/c", "property": "band gap", "method": {"name": "HSE06, without phonons or spin–orbit coupling", "program": "dft", "known_error": "In our tests on 44 magnetic insulators of 3d metals, HSE06 missed the measured gap, mostly an edge of absorption, by 0.7 eV on average, and was usually too wide."}, "notes": ["Whether the gap is direct is judged in the zone of the magnetic cell, which is twice as large as the crystal's primitive cell and folds its bands.", "HSE06 can open a false gap in a magnetic chalcogenide, pnictide or intermetallic compound of V, Cr, Fe, Co or Ni that is really a metal, or make a real gap far too wide: in one of our tests three times the measured one.", "The remaining notes are on the crystal's structure and ground state.", "A non-collinear magnetic order, of which none was calculated, may be lower.", "r²SCAN can give a metal moments that are too large, or that the real one lacks, and can choose the wrong order.", "r²SCAN puts the magnetic metals Cr, Fe and Co too low in energy beside many of their compounds, so this crystal's energy above the hull may be too high."], "caution": "The crystal's structure or ground state is in some doubt; see the notes after the results.", "structure": {"cell": {"a": 4.591, "b": 2.857, "c": 4.899, "beta": 90.82}, "sites": [["Cr", "4g", 0.2554, 0.2347, 0.0804], ["N", "2e", 0, 0.7428, 0.25]], "relaxed_in": "r²SCAN", "starting_structure": "a calculated one from the Alexandria database"}, "values": {"band_gap_eV": 0.57, "gap_type": "indirect", "least_direct_gap_eV": 0.65}, "measured": ["Measured on Cr2N (P-31m): band gap 0 eV (metallic, no gap)."], "ground_state": {"method": "r²SCAN", "program": "dft", "energy_above_hull_meV_per_atom": 127, "band_gap_eV": 0.0, "magnetic_order": "antiferromagnetic"}, "notes_on_the_results": {"notes": ["The structure was relaxed as a metal's, since r²SCAN leaves it no gap.", "The remaining notes are on the crystal's structure and ground state.", "The crystal's relaxation began in space group R-3m with 3 atoms in the primitive cell, and didn't keep that symmetry.", "The ground state's bands, in r²SCAN, touch or overlap only slightly, and that functional can close a real gap."]}, "run_times": {"this_property": ["HSE06 single point with band energies, 2 runs (12 atoms, 108 k-points, spin-polarised): 63 s (bands at 5 k-points) and 77 s (bands at 6 k-points) on 16 vCPUs (AMD EPYC).", "PBEsol+U single point, 2 runs (12 atoms, 24 k-points, spin-polarised): 4 to 5 s each on 4 vCPUs (AMD EPYC).", "PBEsol+U search for the lowest filling of the orbitals (12 atoms, 24 k-points, spin-polarised, light settings): 3 s on 4 vCPUs (AMD EPYC).", "HSE06 single point (12 atoms, 108 k-points, spin-polarised): 41 s on 16 vCPUs (AMD EPYC).", "Together these used 49 vCPU-minutes."]}}